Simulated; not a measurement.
{"formula": "CuInGa", "space_group": "P4/nmm", "property": "optical response and colour of a metal", "method": {"name": "r²SCAN", "program": "dft", "known_error": "In our tests on 21 metals, its reflectance near 633 nm missed the measured one by 4 percentage points in the median, but by 19 to 28 in copper, TiN and AuAl₂, and in an earlier test by 38 in VN."}, "notes": ["The spectrum is that of independent particles, without local fields or spin–orbit coupling. The free electrons' damping isn't calculated, but taken as 0.1 eV. The transitions between bands are smeared by 0.1 eV, and their lifetimes, which would smooth peaks and dips, are left out.", "A reflectance is a flat surface's at normal incidence, and the colour is that of its mirror reflection in daylight. They and ε are means over polarisations. The film is free-standing and has that mean ε, and the sunlight is AM1.5G. The sphere is far smaller than the wavelength, and a value for a range is a mean over photon energy. The dip is the lowest clear local minimum from 390 to 750 nm, and its place is only rough.", "r²SCAN puts the filled d bands of Cu too high, so any transitions from them begin too low, in a true metal by some tenths of an eV.", "The lowest plasmon is taken as the first energy at which ε₁ rises through zero with an ε₂ under 2, or under 5 if that zero is sharp. The strongest peak of energy loss can lie far higher. Over 8 eV ε₁ often grazes zero, so the plasmon can be many eV wide, and another zero could have counted. Its energy hasn't been tested against measurement."], "values": {"unscreened_plasma_energy_of_free_electrons_eV": 8.19, "least_unscreened_plasma_energy_over_polarisations_eV": 8.0, "polarisation_of_plasmon_and_onset": "none, as they are those of the mean ε", "lowest_plasmon_eV": 12.98, "interband_onset_eV": null, "reflectance_percent": {"450 nm": 83, "550 nm": 79, "633 nm": 67, "650 nm": 64}, "permittivity_at_633_nm": {"ε1": -6.8, "ε2": 39}, "dip_in_reflectance": {"wavelength_nm": 700, "reflectance_percent": 59}, "interband_ε2": {"0.5 eV": 91, "0.75 eV": 48, "1 eV": 27, "1.25 eV": 17, "1.5 eV": 15, "2 eV": 40, "3 eV": 6.7, "5 eV": 5.0}, "plasmonic_quality_−ε1/ε2_at_633_nm": 0.17, "colour_CIELAB": {"L*": 90, "a*": -5, "b*": -4, "C*": 7}, "sunlight_absorbed_by_an_opaque_piece_percent": 20, "daylight_through_a_10_nm_film_percent": 10, "width_of_hyperbolic_range_eV": 0.0, "absorption_of_a_small_sphere_in_water_um2_per_um3": {"400 to 700 nm": 7.0, "700 to 1350 nm": 3.5}, "mean_interband_ε2_from_800_to_2500_nm": 35}, "structure": {"origin_choice": 2, "cell": {"a": 4.295, "c": 5.969}, "sites": [["Cu", "2c", 0.25, 0.25, 0.2787], ["In", "2a", 0.75, 0.25, 0], ["Ga", "2b", 0.75, 0.25, 0.5]], "relaxed_in": "r²SCAN", "starting_structure": "a calculated one from the Open Quantum Materials Database"}, "ground_state": {"method": "r²SCAN", "program": "dft", "energy_above_hull_meV_per_atom": 29, "magnetic_order": "none"}, "notes_on_the_results": {"notes": ["The free electrons' plasma energy is 8.19 eV (8.3 across c and 8.0 along c). With the transitions between bands, the lowest plasmon lies at 12.98 eV, where the mean ε₁ rises through zero and ε₂, with the free electrons' part, is 0.51.", "Up to 8 eV, the mean ε₂ of the transitions between bands has local peaks of 41 at 2.0 eV and 5.1 at 5.0 eV. It is already over 1 at 0.3 eV, the lowest energy that is looked at, so no onset is given. A clear window, in which it stays under 1 just above the plasmon, is looked for only where the plasmon lies under 5 eV.", "At 633 nm, depending on the polarisation, it reflects 68% across c and 64% along c, a contrast of 5 points by the unrounded values.", "Between 0.5 and 5 eV, a small sphere of it in water absorbs with its most prominent peak at 1.68 eV, where its cross-section for each volume is 9.0 μm² per μm³ and ε is −9.0 + 18i for the polarisation that absorbs most. By 5 eV that cross-section has risen further, to 104. The sphere's plasmon needs ε₁ near −3.5 and a small ε₂.", "From 1.84 eV to 1.92 eV, ε₁ is negative for one polarisation and positive for another. But to count as hyperbolic it has to be larger in size than ε₂ in both, and no such range is 0.05 eV wide. Within that stretch it comes nearest at 1.88 eV, where ε is −4.4 + 35i across c and 1.0 + 30i along c."]}, "run_times": {"this_property": ["r²SCAN single point with independent-particle optics (6 atoms, 490 k-points, 245-point k-mesh for the optics, 81 bands, k·p interpolation between the k-points): 47 s on 4 vCPUs (AMD EPYC)."]}}